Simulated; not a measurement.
{"formula": "Zr3.75La1.25Si4", "space_group": "P4_12_12", "property": "random alloy", "of": {"alloy": "(Zr1-xLax)5Si4", "x": 0.25}, "method": {"name": "r²SCAN on a special quasirandom cell of 36 atoms, at 0 K and without the entropy of mixing", "program": "The DFT code, and icet 4.0 for the arrangement", "known_error": "We have no test on such alloys, and in our tests on eight alloys of two metals, the mixing energy missed the measured or fitted one by 17 meV per atom on average, and by 48 in Cu–Au."}, "notes": ["La could take 3 kinds of site, and which it prefers wasn't sought."], "structure": {"cell": {"a": 7.357, "c": 13.653}, "sites": [[{"Zr": 0.75, "La": 0.25}, "4a", 0.1834, 0.1834, 0], [{"Zr": 0.75, "La": 0.25}, "8b", 0.0034, 0.6392, 0.7122], [{"Zr": 0.75, "La": 0.25}, "8b", -0.0025, 0.8592, 0.123], ["Si", "8b", 0.0606, 0.2947, 0.8109], ["Si", "8b", 0.1538, 0.7964, 0.9315]], "relaxed_in": "r²SCAN", "starting_structure": "one between the relaxed Zr5Si4 and La5Si4, both begun in the structure of Zr5Si4, which is a calculated one from the Materials Project"}, "values": {"mixing_energy_meV_per_atom": 147.7, "interaction_parameter_eV_per_shared_site": 1.418, "formation_energy_eV_per_atom": -0.757, "net_spin_moment_μB_per_atom": 0.0, "density_g_per_cm3": 5.65, "volume_Å3_per_atom": 20.52, "volume_above_vegards_law_percent": -0.9}, "ground_state": {"method": "r²SCAN", "program": "dft", "energy_above_hull_meV_per_atom": 150}, "notes_on_the_results": {"notes": ["La5Si4 keeps this space group, but differs much from Zr5Si4 in its atoms' places or its cell's shape, and the mixing energy and Vegard's law are taken from that form.", "The mixing energy takes the end members on the cell's own k-points, and would be 147.7 meV per atom with them on their usual meshes. In our tests on small cells of metals, the k-points left errors of up to 4 meV per atom in the mixing energy.", "The cell's spins were started in the ferromagnetic order that was found for La5Si4. No other start was tried, so a lower state may exist, and a real alloy's spins may be disordered. The mixing energy is taken from each end member's own lowest state, which for Zr5Si4 has no moments.", "The cell ended with next to no moment.", "The structure is the supercell's average, in Zr5Si4's symmetry, and the atoms lie up to 0.46 Å from its sites. A learned potential took the relaxation's first steps, and DFT finished it.", "The formation energy is relative to double hcp La, ω-Zr (lower in r²SCAN than its usual form) and diamond Si."]}, "run_times": {"this_property": ["The learned potential PET-MAD, first guess at the structure, which DFT may not use, 2 runs (36 atoms): 10 to 17 s each on 4 vCPUs.", "r²SCAN single point, 15 runs: from 34 s (36 atoms, 16 k-points, spin-polarised) to 3.7 min (36 atoms, 75 k-points, spin-polarised, light settings) on 4 vCPUs, summing to 23 min.", "r²SCAN single point (36 atoms, 75 k-points, spin-polarised, light settings): 88 s on 16 vCPUs (Intel Xeon).", "r²SCAN relaxation (36 atoms, 64 k-points, 4 steps): 55 s on 4 vCPUs (AMD EPYC 9R45).", "r²SCAN single point with band energies (36 atoms, 64 k-points, bands at 79 k-points): 3.5 min on 4 vCPUs (Intel Xeon 6975P-C).", "r²SCAN single point (36 atoms, 8 k-points, spin-polarised): 74 s on 4 vCPUs (AMD EPYC).", "r²SCAN single point, 16 runs: from 22 s (36 atoms, 36 k-points, light settings) to 4.9 min (72 atoms, 32 k-points, spin-polarised, light settings) on 16 vCPUs, summing to 34 min.", "r²SCAN relaxation, 7 runs: from 20 s (36 atoms, 16 k-points, 2 steps) to 8.3 min (72 atoms, 24 k-points, spin-polarised, 5 steps) on 16 vCPUs (AMD EPYC), summing to 27 min.", "r²SCAN relaxation (72 atoms, 64 k-points, spin-polarised, 2 steps): 7.7 min on 32 vCPUs (AMD EPYC).", "r²SCAN single point with band energies (36 atoms, 128 k-points, bands at 43 k-points, spin-polarised): 5.0 min on 16 vCPUs (AMD EPYC).", "The learned potential PET-OMat, relaxations of the shaken end members, with the choice of their supercell (36 atoms): 29 s on 4 vCPUs (AMD EPYC).", "icet and the learned potential PET-OMat, search for a special quasirandom structure, and its relaxation to start DFT from (36 atoms): 37 s on 4 vCPUs (AMD EPYC).", "Together these used 24 vCPU-hours.", "Its runs, timed or not, include those on its pure end members."]}}